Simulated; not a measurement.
{"formula": "CsAcSe2", "space_group": "R-3m", "property": "spin–orbit splittings at the band edges", "method": {"name": "r²SCAN with spin–orbit coupling", "program": "dft", "known_error": "In our tests on 11 semiconductors with no atom heavier than tellurium, r²SCAN's split-off energies were typically 5% under the measured ones (in Carrier and Wei, arXiv:cond-mat/0403409), while its gaps are usually too narrow, and its spin splittings have had only one test against measurement (Sakano et al., arXiv:1205.3005)."}, "notes": ["The bands, and so the gap, were made self-consistent with spin–orbit coupling, with no atom moved.", "The crystal has an inversion, which with time reversal keeps every level twofold, so no band's spins are split.", "Coordinates of k are in the reciprocal axes of the conventional cell.", "The remaining notes are on the crystal's structure and ground state.", "The gap in r²SCAN+rVV10 is typically 20 to 30% too narrow, by our tests.", "With spin–orbit coupling a gap in r²SCAN+rVV10 is usually too narrow, so it needn't be nearer the real one than the gap without."], "values": {"r²SCAN_gap_without_the_coupling_eV": 2.76, "r²SCAN_gap_with_the_coupling_eV": 2.6, "valence_top_at": "Γ", "conduction_bottom_at": "zone-boundary point k = (0, 0.5, 1)", "valence_split_off_energy_eV": 0.44, "valence_spin_splitting_meV": 0, "valence_spin_splitting_coefficient_α_eV_Å": 0, "conduction_spin_splitting_meV": 0, "conduction_spin_splitting_coefficient_α_eV_Å": 0}, "structure": {"cell": {"a": 4.597, "c": 25.046}, "sites": [["Cs", "3a", 0, 0, 0], ["Ac", "3b", 0, 0, 0.5], ["Se", "6c", 0, 0, 0.233]], "relaxed_in": "r²SCAN+rVV10", "starting_structure": "a calculated one from the Alexandria database"}, "ground_state": {"method": "r²SCAN+rVV10", "program": "dft", "energy_above_hull_meV_per_atom": 0, "magnetic_order": "none"}, "notes_on_the_results": {"notes": ["Without the coupling, the valence edge at Γ has three levels within 120 meV. With it, the second pair of levels there lies 111 meV lower than the first, and the third 507 meV lower. That fits one threefold level which the crystal field has split, with a split-off energy of 440 meV, though the levels' orbitals weren't examined.", "Without the coupling, the conduction edge isn't a threefold level that lies clear of the other bands, so it gets no split-off energy."]}, "run_times": {"this_property": ["r²SCAN single point, 2 runs (4 atoms): 7 s (64 k-points) and 8 s (256 k-points) on 4 vCPUs.", "r²SCAN single point with band energies, 2 runs (4 atoms, 64 k-points): 4 s (bands at 32 k-points) and 7 s (bands at 48 k-points) on 4 vCPUs.", "r²SCAN+SOC single point with band energies (4 atoms, 64 k-points, with a search for the band edges over many further k-points): 40 s on 16 vCPUs (Intel Xeon).", "Together these used 12 vCPU-minutes."]}}